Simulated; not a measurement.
{"film": "amorphous In–Ga–Zn oxide (In:Ga:Zn = 3:1:2)", "defect": "an oxygen vacancy", "method": "Plane-wave PAW DFT in VASP 6.6.1, with the potentials In_d, Ga_d_GW, Zn, O and H, at 450 eV, in a periodic amorphous cell of about 72 metal atoms, made self-consistent at the one k-point (¼, ¼, ¼). Each run begins with a rough one in PBEsol, which in a charged cell gives a BRMIX warning, as it starts from neutral atoms. Every run is a single point at a structure that r²SCAN relaxed in our DFT code, in a cell that a learned potential had quenched. A defect's structure is a minimum from a search about one site. It needn't be the lowest there, nor its charge the stable one. The cell has one defect for about 100 O, and a uniform background cancels any charge. Its O are matched to the perfect film's by the least movement, which also names any vacant site, and a distance from the defect is from the nearest of that site and its H. r²SCAN and LAK are meta-GGAs, and HSE06 is a screened hybrid. A shift is a core electron's binding energy, as XPS sees it, less its element's mean in the perfect cell. An initial-state shift has no hole, and is that of the depth of r²SCAN's 1s level, for the metals too. A shift with the hole comes from the cost in total energy of taking an electron from one atom's O 1s, In 3d, Ga 2p or Zn 2p shell and out of the cell, while the valence electrons relax, without spin, and the atoms and the other core electrons are held. That cost less the 1s level's depth is set against its mean over eight O, or two atoms of that metal, drawn at random from the perfect cell, and the difference is added to the initial-state shift. A defect's cell is aligned with the perfect one on the levels of the half of the atoms that lie furthest from the defect. The atoms described are any hydroxyl's O, the nearest metal to any H on metal and, where electrons are trapped, the nearby metal or pair of metals whose spheres gain most s electrons in r²SCAN. Beside an H, those must also match the metals that hold the electrons in our DFT code. If that leaves no O or no metal, the most changed one is added, which is that within 4 Å whose 1s level the defect moves most, up or down. In, Ga and Zn count as bonded to O within 2.65, 2.35 and 2.5 Å, and to H within 2.45, 2.2 and 2.25, and H to O within 1.3.", "film's_making": "The film is modelled by 7 cubic, periodic and stoichiometric cells of 168 atoms, with no surface and no hydrogen of their own. A learned potential cooled each from a melt, at 10 K/ps from 1,900 to 700 K, at no pressure. 1 more of this film's cells was dropped for beginning to crystallise. r²SCAN relaxed the cells to zero pressure, though a cube keeps a shear stress of about 1 GPa, and aged them: it put a vacancy (neutral, and +2) or a proton at each O, or a hydride beside each metal atom, relaxed, undid that and relaxed again, and kept any form that was over 0.04 eV lower with no O–O or metal–metal bond. A wider search can still find lower ones. A sputtered or ALD film isn't made so, and its structure may differ.", "known_errors": "An initial-state shift can have the wrong sign beside a defect: in our first 450 or so defects, r²SCAN's hole added 0.4 to 1.0 eV at a hydroxyl, and took 0.3 to 1.0 eV from a metal with trapped electrons, 0.2 ± 0.1 from a hydride's metal and 0.1 ± 0.2 from an O beside a vacancy. Beside a charged defect that was alone, with no free carriers, the shifts would be roughly 0.2 eV higher for each positive charge and lower for each negative one, which can be 100% of them, and that isn't added. The few drawn atoms leave the zero of the shifts with a hole unsure by about 0.04 eV, or 8% of a shift of 0.5 eV. In five defects' cells, a cutoff of 600 eV or four k-points moved r²SCAN's shifts by at most 0.01 eV, or 2% of their mean size. Between gases, such shifts were within about 5% of those of PySCF with all electrons, though each metal had only two or three gases. No larger cell was tried, and no second code has repeated a film.", "lab_check": "Against hydroxyls' measured O 1s shifts in eight crystalline hydroxides and oxyhydroxides, r²SCAN's were 14% (0.16 eV) off on average, mostly too small, which passes our bar of 25%. LAK's and HSE06's were 12% off. In amorphous InGaZnO₄, ZnGa₂O₄ and ZnAl₂O₄, seven separations of O 1s from a metal's line, less the same in that metal's own oxide, were 92% (0.23 eV) off in r²SCAN, which misses that bar, though the sources themselves scatter by 0.1 to 0.3 eV. The shifts of metal–metal bonds in GaSe and InSe had the right sign and were 33% too small, but are too few for a test. No shift at a vacancy or a hydride was checked.", "series": "XPS shifts: oxygen vacancies in amorphous In–Ga–Zn oxide (In:Ga:Zn = 3:1:2)", "cell": {"name": "cell 5, site 82", "atoms_with_no_defect": "In36 Ga12 Zn24 O96", "side_Å": 13.01, "film's_density_g/cm³": 6.19}, "charge": "0", "metals_about_the_vacant_site_in_the_perfect_film": "In3", "atoms_within_4_Å_of_the_defect_or_described_below,_by_their_numbers_in_this_cell,_xyz_in_Å": "the vacant site: 0.00 0.00 0.00; In 25: 0.43 0.90 0.86; In 13: -1.31 -0.50 -1.24; In 1: 2.07 -1.01 -1.15; O 125: 2.53 0.33 0.46; O 133: 0.50 -0.95 -2.49; O 93: 0.80 -0.30 2.60; O 112: 1.19 2.81 0.05; O 121: -1.08 -2.75 -1.20; O 109: -1.46 1.24 -2.67; O 81: -0.41 2.45 2.26; O 124: 2.29 1.24 -2.22; O 86: -3.38 -0.75 -0.29; In 0: 2.78 -1.06 2.07; O 144: 2.75 -2.37 0.29; O 118: -0.76 -2.96 2.07; Zn 54: -3.54 0.38 1.20; O 127: -2.44 -0.13 2.85; In 30: -0.87 -1.38 3.43; In 23: -0.60 3.71 0.57; Ga 42: -0.87 -3.70 0.35", "atoms": [{"line": "O 1s of atom 133", "is": "the most changed O within 4 Å", "neighbours_(and_how_many_O_each_metal_has)": "Zn at 2.04 Å (4 O), In at 2.07 Å (6 O), In at 2.24 Å (5 O), In at 2.29 Å (5 O)", "from_the_defect_Å": 2.71, "in_the_perfect_film": "Zn at 1.99 Å (4 O), In at 2.14 Å (6 O), In at 2.23 Å (6 O), In at 2.25 Å (5 O)", "moved_from_there_Å": 0.14, "initial-state_shift_in_r²SCAN_eV": 0.15, "of_which_the_change_from_the_perfect_film_eV": 0.38, "shift_with_the_hole_eV": {"r²SCAN": -0.2, "LAK": -0.24, "HSE06": -0.2}}, {"line": "In 3d of atom 25", "is": "a metal with a share of the trapped electrons", "neighbours": "O at 2.15, 2.21, 2.21 and 2.25 Å; nearest metal In at 3.01 Å", "from_the_defect_Å": 1.31, "in_the_perfect_film": "O at 2.13, 2.13, 2.13, 2.16, 2.17 and 2.27 Å; nearest metal In at 3.03 Å", "moved_from_there_Å": 0.84, "s_electrons_gained_in_r²SCAN": 0.13, "initial-state_shift_in_r²SCAN_eV": 0.29, "of_which_the_change_from_the_perfect_film_eV": 0.95, "shift_with_the_hole_eV": {"r²SCAN": -0.25, "LAK": -0.26, "HSE06": -0.29}}, {"line": "In 3d of atom 13", "is": "a metal with a share of the trapped electrons", "neighbours": "O at 2.24, 2.24, 2.26, 2.26 and 2.30 Å; nearest metal In at 3.07 Å", "from_the_defect_Å": 1.87, "in_the_perfect_film": "O at 2.07, 2.19, 2.22, 2.23, 2.25 and 2.25 Å; nearest metal Zn at 3.05 Å", "moved_from_there_Å": 0.23, "s_electrons_gained_in_r²SCAN": 0.07, "initial-state_shift_in_r²SCAN_eV": 0.28, "of_which_the_change_from_the_perfect_film_eV": 0.55, "shift_with_the_hole_eV": {"r²SCAN": -0.21, "LAK": -0.22, "HSE06": -0.26}}], "other_atoms_within_4_Å": {"columns": "the atom (and its neighbours), its distance from the defect in Å, its initial-state shift in r²SCAN, and the change in that from the perfect film, in eV", "rows": ["In 1 (6 O) 2.57 0.52 0.61", "O 125 (In3Zn) 2.59 0.03 0.30", "O 93 (In3Zn) 2.74 0.05 0.12", "O 112 (In3Zn) 3.05 -0.04 0.05", "O 121 (InGaZn) 3.19 -0.05 -0.06", "O 109 (InGaZn) 3.29 -0.31 0.03", "O 81 (In2Zn2) 3.36 0.11 0.04", "O 124 (In2GaZn) 3.43 0.47 -0.04", "O 86 (InZn3) 3.48 0.31 -0.04", "In 0 (6 O) 3.63 -0.04 -0.01", "O 144 (In2Ga, was In3Ga) 3.64 -0.10 0.10", "O 118 (InGaZn) 3.69 -0.20 -0.12", "Zn 54 (4 O) 3.75 0.18 -0.03", "O 127 (In2Zn2) 3.76 -0.09 -0.06", "In 30 (5 O) 3.79 -0.06 -0.05", "In 23 (4 O) 3.80 0.12 0.04", "Ga 42 (4 O) 3.82 -0.34 -0.09"]}, "initial-state_shifts_in_r²SCAN_of_the_cell's_95_O": {"mean_change_from_the_perfect_film_of_the_12_within_4_Å_eV": 0.06, "greatest_eV": {"here": 0.87, "at_the_same_sites_in_the_perfect_film": 0.76}, "number_over_+0.8_eV": {"here": 1, "at_the_same_sites_in_the_perfect_film": 0}}, "mean_seconds_for_one_hole_on_16_vCPUs,_with_the_last_two_starting_from_r²SCAN's_orbitals": {"the start in PBEsol": 236, "r²SCAN": 383, "LAK": 446, "HSE06": 2562}, "run_times": ["r²SCAN ground state, with core levels and field gradients, in VASP, 2 runs (167 to 168 atoms): 541 to 627 s each on 16 vCPUs (AMD EPYC, Intel Xeon).", "single points with a core hole in r²SCAN, then LAK, then HSE06, in VASP, 3 runs (167 atoms): 2,889 to 4,604 s each on 16 vCPUs (AMD EPYC, Intel Xeon).", "LAK ground state, with core levels and field gradients, in VASP (167 atoms): 1,911 s on 16 vCPUs (AMD EPYC).", "HSE06 ground state, with core levels and field gradients, in VASP (167 atoms): 2,204 s on 16 vCPUs (Intel Xeon)."]}